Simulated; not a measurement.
{"fragment": "Al(C2H5)Cp", "formula": "AlC7H10", "abbreviations": {"Cp": "cyclopentadienyl, C5H5"}, "face": "RuAl(100)", "about": "Part of a network of reactions for the thermal atomic layer deposition of RuAl on itself. The slab was cut from the crystal at rev-vdW-DF2's lattice (a = 2.993 Å), and is 8.8 Å thick, with its lowest 57% of atoms held and Al outermost. In rev-vdW-DF2 it had the lowest surface energy of 8 endings of 5 low-index faces that aren't polar, each in its smallest cell, at chemical potentials midway between those of the film's equilibria with its two neighbouring solids. In rev-vdW-DF2's tests of this slab with Cl, CO and an adatom, a finer k-mesh than the energies' moved an energy of adsorption by up to 0.02 eV (0.9%), a wider cell (where the site was the same) by 0.02 eV (0.9%), and more held layers by 0.02 eV (1.2%), where the percentages are of those energies' mean size.", "method": "Plane-wave PAW DFT. rev-vdW-DF2 made the structures and vibrations, from starts that learned potentials proposed, and r²SCAN+rVV10, optB88-vdW and RPBE are single points on those structures. optB88-vdW is close kin to rev-vdW-DF2, so their agreement shows little, and RPBE has no dispersion, so it binds large fragments too weakly. A star marks what is adsorbed. Each fragment is alone in its cell on a clean face, where a film that grows is crowded and rough. Energies are electronic, with no zero-point energy unless they say so. The slab is Al48Ru36, with its lowest 48 atoms held, in a cell of 1.07 nm² by 27.5 Å, with a dipole correction. Its k-mesh is 2×2 shifted for structures and 3×3 for energies, which are extrapolated from a Gaussian smearing of 0.2 eV. Each energy had a search for lower electronic states. rev-vdW-DF2's also tested for a magnet, and the other methods have spin only where it found one. Free molecules and solids were relaxed in rev-vdW-DF2 too, in cells and meshes of their own, and each method has one cutoff for them and the slab. Atoms count as bonded within 1.22 times the sum of their covalent radii plus 0.1 Å, and hollows of different stacking aren't told apart. Wavenumbers are with the slab held still, so by the reduced mass the stretch of a bond to one of its atoms is too low, by up to about half where that atom is much the lighter.", "search": "The learned potential PET-MAD relaxed 112 starts, which were made by docking it at random sites. It then tried 96 changes to the lowest. Another learned potential relaxed 144 more starts. DFT relaxed 5 of the proposed structures.", "known_errors": ["Against 9 binding energies of H, O and small molecules on Ru, Rh and Ir, derived from measurements, the mean absolute error was 0.33 eV (29% of the mean size) in rev-vdW-DF2, 0.49 (43%) in r²SCAN+rVV10, 0.33 (29%) in optB88-vdW and 0.29 (25%) in RPBE. In rev-vdW-DF2, all of them were too strong. RPBE's error is mostly that of NH₃ and two alkanes, which it binds too weakly or not at all. In rev-vdW-DF2, 7 differences between them of over 0.2 eV (0.61 on average) were 25% off, and 100% had the right sign. So rev-vdW-DF2 missed our pass mark (0.2 eV and 25%, with differences under 50% off and 85% right in sign). Trends between faces are barely tested. No measured case had a halogen, a precursor or a large ligand, or was on Mo or a compound.", "In all 26 whole reactions that were checked against tabulated enthalpies (of metal halides, carbonyls and RuO₄), all four methods put the way from the gaseous precursor to the film too far uphill, by a mean 1.6 to 1.9 eV a molecule (47% to 57% of the mean size). Their spread doesn't show this error, and how it's shared among the steps is unknown.", "A random 75 early fragments were searched again, about three times as hard and from another seed. In rev-vdW-DF2 that found a state over 0.1 eV lower (3% of a mean formation energy) in 6 of them, by at most 0.8 eV. The larger ones among them had had about 50 to 65 starts on PET-MAD, where later ones have 112."], "first_starts_that_became_something_else_on_PET-MAD": {"Al(cyclo[CCHCHCHCH])(C2H5)* + H*": 1}, "formation_energy_eV": {"reaction": "Al(solid) + 7 CH4(g) → Al(C2H5)(Cp)* + 9 H2(g)", "rev-vdW-DF2": 6.15, "r²SCAN+rVV10": 7.07, "optB88-vdW": 5.97, "RPBE": 8.23, "range": "2.26 eV, 33% of their mean size (1.10 eV without RPBE)", "signs": "agree"}, "in_rev-vdW-DF2": {"bonded": "Al to 4 Al and 1 Ru; C to 1 Al (×4)", "bonds_to_the_slab_Å": {"Al1–Ru(s)": [2.52], "Al1–Al(s)": [2.54, 2.55, 2.91, 2.94], "C9–Al(s)": [2.21], "C13–Al(s)": [2.3], "C15–Al(s)": [2.25], "C17–Al(s)": [2.25]}, "own_bonds_Å": {"Al1–C2": 1.99, "C2–C5": 1.54, "C9–C11": 1.42, "C11–C13": 1.4, "Al1–C15": 2.15, "C13–C15": 1.53, "Al1–C17": 2.15, "C9–C17": 1.55, "C15–C17": 1.61}, "bader_charge_e": -1.1, "bader_charges_e": {"Al1": 2.0, "C2": -0.64, "C5": 0.02, "C9": -0.42, "C11": -0.07, "C13": -0.37, "C15": -0.78, "C17": -0.79}, "work_function_eV": {"clean": 3.36, "with_it": 3.37}, "d_band_centre_of_the_bonded_atoms_when_clean_eV": -1.24, "largest_move_of_a_slab_atom_Å": 0.35, "wavenumbers_cm-1": "37 64 97 109 141 158 184 223 232 247 259 289 310 357 517 533 588 602 607 709 731 745 818 888 893 910 929 939 966 974 1034 1036 1053 1164 1174 1208 1214 1237 1328 1357 1391 1420 1426 1452 2877 2884 2901 2902 2931 2947 2970 3022 3049 3072", "poses_and_their_eV_above_it_on_the_structures_mesh": [["Al to 4 Al and 1 Ru; C to 1 Al (×4)", 0.0], ["Al to 4 Al and 1 Ru; C to 1 Al (×4)", 0.05], ["Al to 4 Al and 1 Ru", 0.32], ["Al to 4 Al and 1 Ru; C to 1 Al (×3)", 0.47]], "structure_Å": "Al1 0.00 0.00 1.59; C2 0.96 -0.60 3.23; H3 0.28 -0.47 4.10; H4 1.16 -1.68 3.17; C5 2.27 0.15 3.49; H6 2.77 -0.17 4.42; H7 3.00 -0.01 2.67; H8 2.12 1.24 3.56; C9 -3.47 0.95 2.17; H10 -4.25 0.34 2.65; C11 -3.40 2.34 2.46; H12 -4.28 2.95 2.67; C13 -2.12 2.88 2.23; H14 -1.83 3.86 2.62; C15 -1.10 1.73 2.23; H16 -0.51 1.81 3.16; C17 -2.02 0.41 2.22; H18 -1.90 -0.16 3.16; Ru(s) 0.23 -0.13 -0.91; Al(s) -0.27 2.10 0.18; Al(s) -2.03 -0.51 0.17; Al(s) 0.69 -2.34 0.01; Al(s) 2.45 0.30 0.00; Al(s) -4.26 1.11 0.11; Al(s) -2.64 3.54 0.09"}, "run_times": ["a search for a fragment's poses with the learned potential PET-MAD (102 atoms): 1,015 s on 16 vCPUs (AMD EPYC).", "relaxations with a learned potential, and not DFT (102 atoms): 24 s on one shared H100.", "rev-vdW-DF2 relaxation of a slab, 6 runs (84 to 102 atoms): 28 to 424 s each on 16 vCPUs (AMD EPYC).", "rev-vdW-DF2 single point on a slab, with a search for lower electronic states, 3 runs (84 to 102 atoms): 16 to 365 s each on 16 vCPUs (AMD EPYC).", "r²SCAN+rVV10 single point on a slab, with a search for lower electronic states, 2 runs (84 to 102 atoms): 105 to 202 s each on 16 vCPUs (AMD EPYC, Intel Xeon).", "optB88-vdW single point on a slab, with a search for lower electronic states, 2 runs (84 to 102 atoms): 30 to 71 s each on 16 vCPUs (AMD EPYC, Intel Xeon).", "RPBE single point on a slab, with a search for lower electronic states, 2 runs (84 to 102 atoms): 25 to 54 s each on 16 vCPUs (AMD EPYC).", "rev-vdW-DF2 force constants of an adsorbate by finite differences in the DFT code, 3 runs (102 atoms): 593 to 668 s each on 16 vCPUs (AMD EPYC)."]}